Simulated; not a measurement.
{"formula": "BaRh2P4", "space_group": "I4/mmm", "property": "electric field gradients and quadrupole couplings", "method": {"name": "r²SCAN", "program": "dft", "known_error": "In our tests on 74 crystals, 83 quadrupole couplings of various elements lay typically 10% from the measured ones, and within 25% four times in five, though small ones can be far off."}, "notes": ["The gradients are for atoms at rest. Vzz is the tensor's principal value of largest size. A coupling is the size of eQVzz/h, for the isotope's tabulated quadrupole moment Q (Stone, IAEA, INDC(NDS)-0833, 2021)."], "caution": "Some of these results are doubtful; see the notes after them.", "structure": {"cell": {"a": 6.795, "c": 5.74}, "sites": [["Ba", "2a", 0, 0, 0], ["Rh", "4d", 0, 0.5, 0.25], ["P", "8j", 0.2667, 0.5, 0]], "relaxed_in": "r²SCAN", "starting_structure": "a calculated one from the Alexandria database"}, "values": {"sites": {"Ba": {"Vzz_1e21_V_per_m2": -6.91, "asymmetry": 0.0, "Vzz_axis": "along c", "isotope": "137Ba", "quadrupole_coupling_size_MHz": 39.4, "highest_NQR_line_MHz": 19.7}, "Rh": {"Vzz_1e21_V_per_m2": 2.37, "asymmetry": 0.0}, "P": {"Vzz_1e21_V_per_m2": 6.14, "asymmetry": 0.75}}}, "ground_state": {"method": "r²SCAN", "program": "dft", "energy_above_hull_meV_per_atom": 52, "magnetic_order": "none"}, "notes_on_the_results": {"notes": ["At Rh and P, a coarser mesh of k-points may change the gradient by up to a quarter, or by 0.04 × 10²¹ V/m² where it is small."]}, "run_times": {"this_property": ["r²SCAN single point with electric field gradients (7 atoms, 2,916 k-points): 9 s on 16 vCPUs (AMD EPYC).", "r²SCAN single point with electric field gradients (7 atoms, 1,372 k-points): 15 s on 4 vCPUs (AMD EPYC).", "Together these used 3.4 vCPU-minutes."]}}